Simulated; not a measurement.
{"formula": "NaVS2", "space_group": "R3m", "property": "magnetic ground state among collinear orders", "method": {"name": "r²SCAN", "program": "dft", "known_error": "On insulators without a U in our tests, it told rightly whether a magnet has a net moment or is an antiferromagnet in 124 of 135, missed measured ordered moments by 0.4 μB on average, and gave an order to 9 of 22 that really have none. Its competing phases and elements may have used one too. Put on one zero, their energies agreed within 0.13 meV per atom in nine of ten, but about one magnetic run in fifty ended in another state."}, "notes": ["The moments are spins alone, and a site's is that within a sphere whose radius is about 0.4 of its atom's shortest bond.", "A label such as S1 counts that element's sites, in the structure's order.", "A real form can lie above another if it is made at high pressure or temperature. DFT can also misrank two forms, as r²SCAN puts rutile above anatase, and hcp Co above bcc."], "caution": "Some of these results are doubtful; see the notes after them.", "structure": {"cell": {"a": 3.543, "c": 20.115}, "sites": [["Na", "3a", 0, 0, 0], ["V", "3a", 0, 0, 0.1681], ["S", "3a", 0, 0, 0.5693], ["S", "3a", 0, 0, 0.7665]], "relaxed_in": "r²SCAN", "starting_structure": "a calculated one from the Materials Project"}, "values": {"magnetic_order": "antiferromagnetic", "kind_of_order_is_decided_in_this_method": false, "net_moment_μB_per_formula_unit": 0.0, "site_moments_μB": {"V": [1.71, -1.71], "S1": [0.03, -0.03], "S2": [0.04, -0.04]}, "list_of_orders_from_another_structure_or_filling": [{"order": "the ground state's order (spins opposed in 1/3 of the V–V pairs at 3.58 Å and 1/6 at 6.94 Å)", "energy_meV_per_magnetic_atom": -16.9}, {"order": "spins opposed in 1/3 of the V–V pairs at 3.58 Å and 1/3 at 6.94 Å", "energy_meV_per_magnetic_atom": -10.8}, {"order": "spins opposed in 1/3 of the V–V pairs at 3.58 Å and 5/6 at 6.94 Å", "energy_meV_per_magnetic_atom": -10.4}, {"order": "spins opposed in 1/3 of the V–V pairs at 3.58 Å and 2/3 at 6.94 Å", "energy_meV_per_magnetic_atom": -10.4}, {"order": "parallel spins", "energy_meV_per_magnetic_atom": 0}]}, "ground_state": {"method": "r²SCAN", "program": "dft", "energy_above_hull_meV_per_atom": 20}, "notes_on_the_results": {"notes": ["By their coarse meshes of k-points, the list's energies can be several meV off.", "The runs in the list of orders had another structure, spin state or filling of the orbitals than the ground state, so their energies don't measure the coupling of its spins.", "The crystal lies 20 meV per atom above another structure of this formula, one from the Materials Project in space group R-3m.", "The magnetic order is undecided, since the lowest states are too close to rank with confidence. One of them has a net moment of 2.0 μB per formula unit, and the values are for another. Spins are opposed in 1/3 of the V–V pairs at 3.54 Å. The spins form (101) layers 3.0 Å apart, two up and two down.", "This is the lowest state found from ten collinear starts. The list's distances and energies, per V, are from rougher runs with fewer k-points, on the structure to which parallel spins first relaxed. With the two compared states relaxed and with the full k-points, this state lies 1.2 meV per V below parallel spins. The list leaves out further states, from −9.5 up.", "Parallel spins gain 26 meV per V by a distortion that changes the crystal's symmetry, to which an opposed order led, and the comparison allows for that.", "In its magnetic order, a distortion strains the crystal by up to 1.0% and shifts atoms by up to 0.03 Å, which is averaged out in the structure that is given. Before that averaging, V has 6 S at 2.44 to 2.50 Å.", "Calculated moments can open a gap as narrow as this crystal's in one that is really a metal, as r²SCAN's do in TaSe₂, though a real gap may also be wider."]}}